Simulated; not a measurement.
{"formula": "Cs2RbSnSb2", "space_group": "Ibam", "property": "Mössbauer parameters", "of": {"nucleus": "119Sn"}, "method": {"name": "r²SCAN+rVV10", "program": "dft", "known_error": "In our tests its isomer shifts missed 27 measured ones by 0.12 mm/s on average, and its splittings were typically a quarter off, and too large for tin(II)."}, "notes": ["The parameters are for atoms at rest. Velocities are for the γ ray of 23.87 keV. The splitting has the sign of eQVzz, for the excited level's tabulated quadrupole moment Q of −132 mb (Stone, IAEA, INDC(NDS)-0833, 2021).", "The isomer shift is against CaSnO₃ or SnO₂, from the density at the nucleus by a straight line that is fitted to the measured shifts of 27 sites. How well it ranks similar crystals hasn't been tested.", "Spin–orbit coupling is left out, which can move the gradients at and beside Sn and Sb. In our tests it moved some heavy elements' by next to nothing, and Bi's in Bi₂Se₃ by over half."], "values": {"sites": {"Sn": {"isomer_shift_mm_per_s": 2.66, "quadrupole_splitting_mm_per_s": 0.04, "Vzz_1e21_V_per_m2": -0.41, "asymmetry": 0.74, "Vzz_axis": "along c"}}}, "structure": {"cell": {"a": 8.336, "b": 16.845, "c": 7.636}, "sites": [["Cs", "8j", 0.2412, 0.3272, 0], ["Rb", "4a", 0, 0, 0.25], ["Sn", "4b", 0.5, 0, 0.25], ["Sb", "8j", 0.1931, 0.5998, 0]], "relaxed_in": "r²SCAN+rVV10", "starting_structure": "a calculated one from the Alexandria database"}, "ground_state": {"method": "r²SCAN+rVV10", "program": "dft", "energy_above_hull_meV_per_atom": 75, "magnetic_order": "none"}, "notes_on_the_results": {"notes": ["By Löwdin's projections, Sn's valence shell holds 1.61 s and 2.28 p electrons, of which the p orbital along the axis of Vzz holds 0.74 electrons, and the two across it 0.77 each on average. These counts move charge from anions to cations, so they compare only between sites with like neighbours, and to about 0.03 electron. In our tests an imbalance of under 0.2 electron followed the gradient poorly. In a few test crystals an s electron was worth about +3.6 mm/s of shift, and a p electron −0.4."]}, "run_times": {"this_property": ["r²SCAN+rVV10 single point with electric field gradients, 2 runs (12 atoms): 21 s (360 k-points) and 23 s (200 k-points) on 16 vCPUs (Intel Xeon).", "r²SCAN+rVV10 single point (12 atoms, 200 k-points): 29 s on 16 vCPUs (Intel Xeon).", "Together these used 19 vCPU-minutes."]}}